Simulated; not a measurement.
{"formula": "K2LiVO4", "space_group": "C2/m", "property": "relaxed structure and formation energy", "method": {"name": "r²SCAN", "program": "dft", "known_error": "On oxides and halides in our tests, it missed measured formation enthalpies by 0.07 eV per atom and volumes by 1% on average. Its competing phases and elements may have used any of our builds. Put on one zero, their energies agreed within 0.13 meV per atom in nine of ten, but about one magnetic run in fifty ended in another state."}, "notes": ["The hull is built from a list of measured and predicted phases of these elements, in the same method. Most of those were relaxed by a learned potential and then loosely by DFT, which in a few left the potential's cell as it was.", "In our tests the cohesive energies of 22 transition metals missed by 0.4 eV per atom on average, and a compound carries its elements' errors in proportion.", "A label such as K1 counts that element's sites, in the structure's order.", "The formation energy is relative to bcc K, bcc Li, bcc V and O₂ molecules.", "Our list of phases has no other structure of this formula, so none was compared.", "In a chromate or an alkali metal's vanadate, the gap in r²SCAN can be too wide, as four were by 15 to 23% in our tests."], "structure": {"cell": {"a": 8.368, "b": 7.68, "c": 7.479, "beta": 90.34}, "sites": [["K", "4g", 0, 0.2154, 0], ["K", "4i", 0.299, 0, 0.3245], ["Li", "4h", 0, 0.1765, 0.5], ["V", "4i", 0.2875, 0, 0.7444], ["O", "4i", 0.0975, 0, 0.6567], ["O", "4i", 0.279, 0, 0.9728], ["O", "8j", 0.1123, 0.3193, 0.3282]], "relaxed_in": "r²SCAN", "before_relaxation": {"source": "a measured one from the Crystallography Open Database", "space_group": "C2/m", "cell": {"a": 8.359, "b": 7.747, "c": 7.529, "beta": 90.23}, "sites": [["K", "4g", 0, 0.2178, 0], ["K", "4i", 0.2966, 0, 0.3218], ["Li", "4h", 0, 0.1751, 0.5], ["V", "4i", 0.2854, 0, 0.7443], ["O", "4i", 0.0924, 0, 0.6598], ["O", "4i", 0.2781, 0, 0.9711], ["O", "8j", 0.1147, 0.3213, 0.3283]]}}, "values": {"formation_energy_eV_per_atom": -2.449, "energy_above_hull_meV_per_atom": 0, "cohesive_energy_eV_per_atom": 4.86, "band_gap_eV": 4.39, "gap_is_direct": false, "least_direct_gap_eV": 4.43, "density_g_per_cm3": 2.76, "volume_Å3_per_atom": 15.02, "magnetic_order": "none", "dimensions_of_bonding": 3, "is_polar": false, "nearest_neighbours_Å": {"V–O": 1.71, "Li–O": 1.94, "K–O": 2.63}, "neighbours": {"K1 and K2": "8 O at 2.63 to 3.17 Å [more O from 3.32 Å]", "Li": "4 O (2 at 1.94 and 2 at 1.97 Å) [LiO₄, with angles of 93, 101, 111 and 126°]", "V": "4 O (3 at 1.71 and 1 at 1.72 Å) [VO₄ tetrahedron]", "O1": "1 V at 1.72 Å, 2 Li at 1.97 Å and 3 K (1 at 3.01 and 2 at 3.17 Å)", "O2": "1 V at 1.71 Å and 5 K (1 at 2.63 and 4 at 2.87 Å)", "O3": "1 V at 1.71 Å, 1 Li at 1.94 Å and 4 K at 2.74 to 3.03 Å"}, "shortest_distances_of_other_pairs_Å": {"Li–Li": 2.71, "K–Li": 3.14, "K–V": 3.14, "Li–V": 3.3, "K–K": 3.31}, "lowest_mixture_of_other_formulas": [{"formula": "K11LiV4O16", "space_group": "I-42m", "share_of_atoms": 0.727, "formation_energy_eV_per_atom": -2.392, "structure_is_by_analogy": true}, {"formula": "Li3VO4", "space_group": "Pmn2_1", "share_of_atoms": 0.273, "formation_energy_eV_per_atom": -2.554, "structure_is_from": "the Materials Project"}], "energy_above_that_mixture_meV_per_atom": -13}, "measured": ["Measured at an unlisted temperature: a = 8.359 Å, b = 7.747 Å, c = 7.529 Å and β = 90.23° (Kissel and Hoppe, Zeitschrift für anorganische und allgemeine Chemie 570, 109, 1989; COD 1540260). The relaxed volume is 1.4% smaller. In the measured cell, the relaxed fractional coordinates put every atom within 0.05 Å of its measured place.", "Measured: volume 15.24 Å³/atom (diffraction)."], "notes_on_the_results": {"notes": ["DFT reaches this structure both by itself and after a learned potential has taken the relaxation's first steps. No distortion of lower symmetry was looked for, except any that an order of spins or orbitals brings, so the crystal may be unstable against one.", "Through its 4 O, Li shares an edge with 1 Li, and corners with 4 V. Through its 4 O, V shares corners with 4 Li. That count leaves out K.", "The relaxed crystal is itself among the listed phases, one from the Materials Project, and the Materials Project or the COD lists a sample in its space group.", "No moments survive from a start with parallel spins.", "The band gap is indirect, from Γ to the zone-boundary point k = (1, 0, 0). The least direct gap lies at Γ. Here k is in the reciprocal axes of the conventional cell."]}, "run_times": {"relaxation_and_ground_state": ["r²SCAN single point, 2 runs (16 atoms, 36 k-points, spin-polarised): 11 to 16 s each on 4 vCPUs (AMD EPYC).", "r²SCAN single point (16 atoms, 150 k-points): 8 s on 16 vCPUs (AMD EPYC).", "r²SCAN relaxation (16 atoms, 36 k-points, 6 steps): 7 s on 16 vCPUs (AMD EPYC).", "r²SCAN relaxation (16 atoms, 30 k-points, 5 steps): 13 s on 4 vCPUs (AMD EPYC).", "r²SCAN single point with band energies (16 atoms, 36 k-points, bands at 88 k-points): 10 s on 16 vCPUs (AMD EPYC).", "r²SCAN single point with band energies (16 atoms, 36 k-points, bands at 10 k-points): 9 s on 4 vCPUs (AMD EPYC).", "Together these used 9.9 vCPU-minutes."]}}